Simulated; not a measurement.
{"formula": "YPd2Ga2", "space_group": "P4/nmm", "property": "relaxed structure and formation energy", "method": {"name": "r²SCAN", "program": "dft", "known_error": "On alloys and other crystals with few anions or none in our tests, it missed measured formation enthalpies by 0.05 eV per atom and volumes by 1.5% on average. Its competing phases and elements may have used any of our builds. Put on one zero, their energies agreed within 0.13 meV per atom in nine of ten, but about one magnetic run in fifty ended in another state."}, "notes": ["The hull is built from a list of measured and predicted phases of these elements, in the same method. Most of those were relaxed by a learned potential and then loosely by DFT, which in a few left the potential's cell as it was.", "In our tests the cohesive energies of 22 transition metals missed by 0.4 eV per atom on average, and a compound carries its elements' errors in proportion.", "The states at the Fermi level are averaged over about 0.1 eV.", "A label such as Pd1 counts that element's sites, in the structure's order.", "The formation energy is relative to hcp Y (ferromagnetic in r²SCAN, unlike the real metal; the moments lower that metal by about 40 meV per Y atom), fcc Pd (ferromagnetic in r²SCAN, unlike the real metal; the moments lower that metal by about 10 meV per Pd atom) and α-Ga."], "caution": "Some of these results are doubtful; see the notes after them.", "structure": {"origin_choice": 2, "cell": {"a": 4.225, "c": 10.274}, "sites": [["Y", "2c", 0.25, 0.25, 0.2527], ["Pd", "2a", 0.75, 0.25, 0], ["Pd", "2c", 0.25, 0.25, 0.6335], ["Ga", "2b", 0.75, 0.25, 0.5], ["Ga", "2c", 0.25, 0.25, 0.87]], "relaxed_in": "r²SCAN", "before_relaxation": {"source": "a calculated one from the Open Quantum Materials Database", "space_group": "P4/nmm", "origin_choice": 2, "cell": {"a": 4.142, "c": 10.915}, "sites": [["Y", "2c", 0.25, 0.25, 0.2542], ["Pd", "2a", 0.75, 0.25, 0], ["Pd", "2c", 0.25, 0.25, 0.6397], ["Ga", "2b", 0.75, 0.25, 0.5], ["Ga", "2c", 0.25, 0.25, 0.8657]]}}, "values": {"formation_energy_eV_per_atom": -0.836, "energy_above_hull_meV_per_atom": 19, "cohesive_energy_eV_per_atom": 4.44, "band_gap_eV": 0.0, "states_at_fermi_level_per_eV_per_atom": 0.62, "unenhanced_sommerfeld_coefficient_mJ_per_K2_per_mol_of_atoms": 1.46, "density_g_per_cm3": 7.99, "volume_Å3_per_atom": 18.34, "magnetic_order": "none", "dimensions_of_bonding": 3, "is_polar": false, "nearest_neighbours_Å": {"Pd–Ga": 2.43, "Y–Pd": 3.21}, "neighbours": {"Y": "8 Pd (4 at 3.21 and 4 at 3.35 Å) and 8 Ga (4 at 3.24 and 4 at 3.30 Å)", "Pd1": "4 Ga at 2.50 Å, 4 Pd at 2.99 Å and 4 Y at 3.35 Å [distorted cuboctahedron]", "Pd2": "5 Ga (1 at 2.43 and 4 at 2.52 Å) and 4 Y at 3.21 Å", "Ga1": "4 Pd at 2.52 Å, 4 Ga at 2.99 Å and 4 Y at 3.30 Å [distorted cuboctahedron]", "Ga2": "5 Pd (1 at 2.43 and 4 at 2.50 Å) and 4 Y at 3.24 Å"}, "lowest_mixture_of_other_formulas": [{"formula": "YPd3Ga2", "space_group": "P6_3/mmc", "share_of_atoms": 0.6, "formation_energy_eV_per_atom": -0.853, "structure_is_from": "Alexandria"}, {"formula": "YPdGa2", "space_group": "Cmcm", "share_of_atoms": 0.4, "formation_energy_eV_per_atom": -0.857, "structure_is_from": "the Materials Project"}], "energy_above_that_mixture_meV_per_atom": 19}, "notes_on_the_results": {"notes": ["DFT reaches this structure both by itself and after a learned potential has taken the relaxation's first steps. No distortion of lower symmetry was looked for, except any that an order of spins or orbitals brings, so the crystal may be unstable against one.", "Learned potentials relaxed some other structures of this formula and put them higher, and DFT didn't calculate them, so one may still be lower.", "No lower state came from starting with parallel or opposed spins."]}, "run_times": {"relaxation_and_ground_state": ["The learned potential PET-MAD, first guess at the structure, which DFT may not use (10 atoms): 17 s on 4 vCPUs (AMD EPYC).", "r²SCAN single point, 14 runs (10 atoms): from 13 s (216 k-points, light settings) to 67 s (196 k-points, spin-polarised, light settings) on 4 vCPUs (Intel Xeon), summing to 7.6 min.", "r²SCAN single point, 4 runs (20 atoms, spin-polarised, light settings): from 14 s (98 k-points) to 27 s (108 k-points) on 16 vCPUs (Intel Xeon), summing to 81 s.", "r²SCAN relaxation, 2 runs (10 atoms): 25 s (100 k-points, 4 steps) and 41 s (196 k-points, 6 steps) on 4 vCPUs (Intel Xeon).", "r²SCAN single point with band energies (10 atoms, 256 k-points, bands at 126 k-points): 12 s on 16 vCPUs (Intel Xeon).", "Together these used 61 vCPU-minutes."]}}